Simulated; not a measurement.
{"formula": "YSc6S8", "space_group": "Fm-3m", "property": "electron–phonon coupling and superconductivity", "method": {"name": "Harmonic phonons and their coupling to the electrons by linear response in r²SCAN, without spin–orbit coupling, and then the isotropic Eliashberg equations, with an assumed μ* of 0.13, the conventional value (arXiv:cond-mat/9604124), which we take at the phonons' root mean square energy", "program": "dft", "known_error": "In our tests on 39 superconductors it gave 0.3 to 5.5 times the measured transition temperature, and typically 1.3 times, on 20 its λ was typically 1.5 times the value inferred from experiment, and a few metals that hardly superconduct, or don't, got transitions of up to 12 K."}, "notes": ["The mesh of phonons stands for a supercell 15 Å wide. The electrons' smearing of 0.4 eV, with which the phonons were calculated, can hide a weak charge-density wave. For the sums over the Fermi surface, the phonons and their coupling were interpolated onto a much denser mesh.", "Our own script gets the gap at 0 K, which is Δ and not 2Δ, from the isotropic transition by Mitrović's fit, the coherence length from that gap, and the penetration depth from λ and the plasma energy, as means over directions for a crystal without defects."], "caution": "Some of these results are doubtful; see the notes after them.", "values": {"electron_phonon_coupling_lambda": 0.43, "lambda_by_the_element_that_moves": {"Y": 0.03, "Sc": 0.28, "S": 0.12}, "three_lowest_branches_share_of_lambda_percent": 6, "most_strongly_coupled_share_of_the_zone_that_gives_half_of_lambda_percent": 43, "superconducting_temperature_K": 0.69, "superconducting_temperature_at_other_mu_star_K": {"0.10": 1.4, "0.16": 0.27}, "superconducting_temperature_anisotropic_K": 0.91, "superconducting_temperature_by_mcmillans_formula_K": 0.77, "superconducting_temperature_by_allen_and_dynes_formula_K": 0.78, "superconducting_gap_meV": 0.1, "london_penetration_depth_nm": 53, "coherence_length_nm": 870, "sommerfeld_coefficient_with_phonon_enhancement_mJ_per_K2_per_mol_of_formula_units": 19, "states_of_both_spins_at_fermi_level_per_eV_per_atom": 0.37, "plasma_energy_eV": 4.4, "root_mean_square_fermi_speed_1e6_m_per_s": 0.62, "coupling_weighted_logarithmic_mean_phonon_energy_meV": 20, "coupling_weighted_root_mean_square_phonon_energy_meV": 23, "lambda_times_mean_square_phonon_energy_meV2": 230, "phonon_energy_below_which_half_of_lambda_lies_meV": 19, "highest_phonon_energy_meV": 39}, "structure": {"cell": {"a": 10.458}, "sites": [["Y", "4a", 0, 0, 0], ["Sc", "24d", 0, 0.25, 0.25], ["S", "8c", 0.25, 0.25, 0.25], ["S", "24e", 0.2576, 0, 0]], "relaxed_in": "r²SCAN", "starting_structure": "a calculated one from the Alexandria database"}, "ground_state": {"method": "r²SCAN", "program": "dft", "energy_above_hull_meV_per_atom": 28, "magnetic_order": "none"}, "notes_on_the_results": {"notes": ["The anisotropic transition temperature is from equations that let the gap vary over the Fermi surface, and follow the density of states away from the Fermi level. At a quarter of that temperature, the middle 90% of the states at the Fermi level have gaps of 0.058 to 0.155 meV, a spread of 79% of their mean. With a transition under 1 K, that spread is unsure, and isn't among the values.", "With an eighth of the points on the mesh for the Fermi surface, λ comes out within 1%, and the transition within 0.1 K. The full mesh's density of states is within 3% of the converged one. The phonons' own mesh wasn't refined."]}, "run_times": {"this_property": ["r²SCAN single point, 2 runs (15 atoms): 3 s (3×3×3 k-mesh) and 6 s (7×7×7 k-mesh) on 4 vCPUs (AMD EPYC).", "r²SCAN relaxation (15 atoms, 5×5×5 k-mesh, 2 steps): 5 s on 4 vCPUs (AMD EPYC).", "r²SCAN DFPT electron–phonon coupling with its ground state, Boltzmann resistivity and Eliashberg equations (15 atoms, 4×4×4 k-mesh, 2×2×2 q-mesh, 12×12×12 fine k- and q-mesh): 27 min on 16 vCPUs (Intel Xeon).", "Together these used 7.2 vCPU-hours."]}}